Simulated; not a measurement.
{"material": "amorphous Nb₂O₅ on InSb", "family": "amorphous insulators on silicon, germanium and other cubic channels", "design": {"channel": "InSb", "host": "Nb", "guest": null, "share": 0.5, "nitrogen": 0}, "what": "one periodic stack of amorphous Nb₂O₅ and InSb(001), with two interfaces", "formula": "In48Nb50O137Sb40", "method": "A stack is periodic, with two abrupt interfaces on InSb(001), and has no native oxide, interlayer, hydrogen or fixed charge. Both of the channel's faces end in In. The insulator has just enough extra anions to take the electrons of the faces' cut bonds. The insulator was melted and quenched between the faces by the learned potential PET-MAD, with every mass set to 25 u, under restraints that keep the channel whole, its back bonds free of anions, the anions apart and the film unpolarised. Then r²SCAN relaxed it for up to about eight steps at one k-point, with the channel's inner planes held, and lined up the two sides by the potentials at their atoms. The insulator's edges are medians over 6 cells of the glass alone, which PET-MAD quenched and r²SCAN relaxed. They are from PBE0 with 1/ε∞ of exact exchange, in one snapshot of PET-MAD's zero-point and 300 K vibrations. The channel's edges are HSE06's at r²SCAN's lattice, with the valence edge raised as spin–orbit coupling raises r²SCAN's. The code is our DFT code, but for the channel's lattice and spin–orbit shift and the glass's ε∞, which are VASP's.", "check_against_measurements": {"summary": "This method failed its check, against internal photoemission from one group on 12 channels and photoemission from seven groups on silicon. Between channels, a change in the insulator's conduction edge over the channel's valence edge was 0.68 eV off (root mean square), where 0.5 was allowed and predicting no change gives 0.70. A change of insulator was 0.69 eV off for electrons, against 0.64, and 0.87 for holes, against 0.92. Without silica, both were about twice as far off as predicting no change. Against internal photoemission, the conduction edges of insulators other than silica lay 0.5 eV too low on silicon, on average, and 0.5 eV too high on germanium. Barriers for holes were 0.7 eV too high on average, and Al₂O₃'s and HfO₂'s on silicon 0.9 to 2.3 eV too high. Nine of the alloy channels weren't compared, SiGe among them. The channel's gap, which the barrier for electrons subtracts, is unchecked, as are the density, the permittivity and the bonds.", "properties": {}}, "caveats": ["The potential feels no long-range field, and it sets where the ions near the interface end up, and so the interface's dipole. Melting eight pairs again in r²SCAN moved their mean barriers by up to 0.7 eV, and the standard errors leave that out.", "A stack has a gap if r²SCAN gives it over 0.3 eV at its one k-point. The others are averaged in, and the mean is unsound if they are the majority.", "By our own rule, a cell is partly crystallised if its cations' strongest Bragg peak is over half a perfect crystal's. Glassy ones have 0.15 to 0.4 of it, and some lie between.", "The hybrid's gaps of these glasses can miss those of real films by about 2 eV either way. Silica's is 9.9 eV against a measured 8.9 (Afanas'ev and Stesmans, 2000)."], "caution": "Some of these results are doubtful; see the notes after them.", "this_stack": {"electron_barrier_ev": 1.903, "hole_barrier_ev": 3.349, "r2scan_gap_at_one_k_point_ev": 1.068}, "mean_of_all_stacks": {"electron_barrier_ev": 1.761, "hole_barrier_ev": 3.491, "percent_with_a_gap": 100.0}, "partly_crystallised": false, "strongest_bragg_peak_of_the_cations": 0.251, "mean_atom_of_the_channel_faces": {"bonds_to_insulator_anions": 2.562, "bonds_to_insulator_cations": 0.25, "bonds_along_the_face": 0.0, "share_with_under_four_bonds": 0.0}, "largest_force_left_ev_angstrom": 0.151, "quench_ps": 14.1, "structure_from_learned_potential": {"lattice_angstrom": [[13.113, 0.0, 0.0], [0.0, 13.113, 0.0], [0.0, 0.0, 40.903]], "sites_fractional": [["In", 0.9639, 0.9772, 0.3944], ["In", 0.2492, 0.242, 0.3977], ["In", 0.0307, 0.5308, 0.4042], ["In", 0.2387, 0.7717, 0.3993], ["In", 0.4931, 0.9959, 0.3996], ["In", 0.7099, 0.211, 0.4093], ["In", 0.4888, 0.5557, 0.4078], ["In", 0.7641, 0.7599, 0.3922], ["Sb", 0.1229, 0.3768, 0.362], ["Sb", 0.3849, 0.1297, 0.3589], ["Sb", 0.1195, 0.8866, 0.3569], ["Sb", 0.3631, 0.6372, 0.3589], ["Sb", 0.619, 0.3862, 0.3718], ["Sb", 0.8594, 0.1339, 0.3625], ["Sb", 0.621, 0.8764, 0.3579], ["Sb", 0.8841, 0.616, 0.3605], ["In", 0.9984, 0.2507, 0.322], ["In", 0.2555, 0.006, 0.3199], ["In", 0.0004, 0.749, 0.3201], ["In", 0.2492, 0.4963, 0.3212], ["In", 0.5116, 0.2644, 0.3226], ["In", 0.7502, 0.0019, 0.3204], ["In", 0.4988, 0.7478, 0.3199], ["In", 0.745, 0.491, 0.3235], ["Sb", 0.125, 0.125, 0.2805], ["Sb", 0.375, 0.375, 0.2805], ["Sb", 0.125, 0.625, 0.2805], ["Sb", 0.375, 0.875, 0.2805], ["Sb", 0.625, 0.125, 0.2805], ["Sb", 0.875, 0.375, 0.2805], ["Sb", 0.625, 0.625, 0.2805], ["Sb", 0.875, 0.875, 0.2805], ["In", 0.0, 0.0, 0.2404], ["In", 0.25, 0.25, 0.2404], ["In", 0.0, 0.5, 0.2404], ["In", 0.25, 0.75, 0.2404], ["In", 0.5, 0.0, 0.2404], ["In", 0.75, 0.25, 0.2404], ["In", 0.5, 0.5, 0.2404], ["In", 0.75, 0.75, 0.2404], ["Sb", 0.125, 0.375, 0.2004], ["Sb", 0.375, 0.125, 0.2004], ["Sb", 0.125, 0.875, 0.2004], ["Sb", 0.375, 0.625, 0.2004], ["Sb", 0.625, 0.375, 0.2004], ["Sb", 0.875, 0.125, 0.2004], ["Sb", 0.625, 0.875, 0.2004], ["Sb", 0.875, 0.625, 0.2004], ["In", 0.0, 0.25, 0.1603], ["In", 0.25, 0.0, 0.1603], ["In", 0.0, 0.75, 0.1603], ["In", 0.25, 0.5, 0.1603], ["In", 0.5, 0.25, 0.1603], ["In", 0.75, 0.0, 0.1603], ["In", 0.5, 0.75, 0.1603], ["In", 0.75, 0.5, 0.1603], ["Sb", 0.125, 0.125, 0.1202], ["Sb", 0.375, 0.375, 0.1202], ["Sb", 0.125, 0.625, 0.1202], ["Sb", 0.375, 0.875, 0.1202], ["Sb", 0.625, 0.125, 0.1202], ["Sb", 0.875, 0.375, 0.1202], ["Sb", 0.625, 0.625, 0.1202], ["Sb", 0.875, 0.875, 0.1202], ["In", 0.0091, 0.9957, 0.0777], ["In", 0.2608, 0.2368, 0.0798], ["In", 0.0101, 0.4922, 0.0827], ["In", 0.2406, 0.7594, 0.0796], ["In", 0.5073, 0.9989, 0.0776], ["In", 0.7441, 0.2527, 0.0784], ["In", 0.506, 0.494, 0.0801], ["In", 0.742, 0.7575, 0.0813], ["Sb", 0.1221, 0.3595, 0.0439], ["Sb", 0.3884, 0.1254, 0.0358], ["Sb", 0.1301, 0.8771, 0.033], ["Sb", 0.3651, 0.6189, 0.0463], ["Sb", 0.6413, 0.3947, 0.0376], ["Sb", 0.8755, 0.1233, 0.0392], ["Sb", 0.6355, 0.8748, 0.0348], ["Sb", 0.88, 0.6269, 0.0501], ["In", 0.9631, 0.2853, 0.0023], ["In", 0.2795, 0.9917, 0.9919], ["In", 0.9815, 0.7363, 0.0022], ["In", 0.2535, 0.4796, 0.0074], ["In", 0.4974, 0.2852, 0.0008], ["In", 0.7916, 0.9785, 0.9938], ["In", 0.4734, 0.7532, 0.0072], ["In", 0.7937, 0.5307, 0.9967], ["O", 0.5749, 0.8046, 0.9527], ["Nb", 0.434, 0.9463, 0.5227], ["O", 0.0682, 0.6982, 0.7357], ["Nb", 0.7181, 0.6687, 0.8636], ["O", 0.1871, 0.1963, 0.7648], ["O", 0.9968, 0.1012, 0.683], ["O", 0.8553, 0.9604, 0.6419], ["Nb", 0.0078, 0.7673, 0.7029], ["O", 0.3907, 0.7785, 0.9145], ["O", 0.1817, 0.3002, 0.5422], ["Nb", 0.2251, 0.5655, 0.8625], ["O", 0.6434, 0.4064, 0.7087], ["O", 0.3828, 0.4015, 0.9845], ["Nb", 0.6003, 0.0572, 0.8774], ["Nb", 0.191, 0.0857, 0.8002], ["O", 0.0953, 0.1221, 0.5613], ["O", 0.924, 0.9655, 0.9079], ["O", 0.3339, 0.0141, 0.8707], ["Nb", 0.572, 0.2661, 0.9159], ["O", 0.9111, 0.1429, 0.5264], ["O", 0.1197, 0.7931, 0.4398], ["O", 0.7543, 0.797, 0.8456], ["O", 0.7042, 0.0988, 0.5548], ["O", 0.3331, 0.1114, 0.8066], ["O", 0.1189, 0.9185, 0.9336], ["O", 0.9442, 0.28, 0.8169], ["O", 0.2326, 0.4952, 0.9556], ["O", 0.4436, 0.4732, 0.4488], ["Nb", 0.4982, 0.5162, 0.8778], ["O", 0.9283, 0.6703, 0.7796], ["O", 0.2377, 0.5286, 0.475], ["O", 0.004, 0.482, 0.7746], ["Nb", 0.0075, 0.7878, 0.7808], ["O", 0.811, 0.5101, 0.7425], ["O", 0.175, 0.9635, 0.4792], ["O", 0.3768, 0.8728, 0.4112], ["Nb", 0.9002, 0.0819, 0.6405], ["O", 0.8889, 0.6915, 0.7108], ["Nb", 0.8831, 0.6179, 0.9227], ["Nb", 0.0721, 0.8518, 0.4798], ["O", 0.7596, 0.0093, 0.4417], ["O", 0.1395, 0.1514, 0.8346], ["Nb", 0.9835, 0.8618, 0.934], ["Nb", 0.3915, 0.1189, 0.8498], ["O", 0.961, 0.1709, 0.7449], ["O", 0.5414, 0.0382, 0.5096], ["O", 0.8622, 0.2609, 0.9257], ["O", 0.7256, 0.2212, 0.739], ["Nb", 0.8375, 0.1832, 0.714], ["O", 0.4589, 0.6522, 0.9637], ["O", 0.0872, 0.5378, 0.8404], ["O", 0.9599, 0.4043, 0.4276], ["O", 0.6999, 0.915, 0.4885], ["Nb", 0.1168, 0.085, 0.4565], ["Nb", 0.632, 0.0279, 0.466], ["Nb", 0.1671, 0.8161, 0.8317], ["O", 0.0268, 0.1943, 0.4398], ["O", 0.3075, 0.0194, 0.5217], ["O", 0.216, 0.113, 0.4269], ["O", 0.7377, 0.7604, 0.4432], ["Nb", 0.1561, 0.643, 0.4589], ["O", 0.8073, 0.2589, 0.4472], ["O", 0.84, 0.3758, 0.985], ["O", 0.3653, 0.377, 0.578], ["O", 0.741, 0.2836, 0.8363], ["O", 0.0852, 0.5774, 0.9948], ["O", 0.9119, 0.8797, 0.974], ["O", 0.8647, 0.4529, 0.8288], ["Nb", 0.1034, 0.1705, 0.7301], ["Nb", 0.3636, 0.3902, 0.9381], ["O", 0.6618, 0.6132, 0.9825], ["Nb", 0.6194, 0.1776, 0.5298], ["O", 0.2042, 0.9501, 0.8143], ["Nb", 0.1261, 0.6043, 0.9537], ["O", 0.8067, 0.154, 0.6709], ["O", 0.001, 0.5087, 0.7072], ["O", 0.5402, 0.0177, 0.9647], ["O", 0.308, 0.7209, 0.4478], ["O", 0.9004, 0.8979, 0.7955], ["O", 0.2961, 0.1681, 0.5799], ["O", 0.8484, 0.0764, 0.8016], ["O", 0.2628, 0.2977, 0.9303], ["Nb", 0.481, 0.9166, 0.9451], ["O", 0.1559, 0.2296, 0.6262], ["O", 0.797, 0.4961, 0.936], ["O", 0.0335, 0.5844, 0.4546], ["O", 0.1774, 0.0971, 0.9036], ["Nb", 0.1405, 0.206, 0.9407], ["Nb", 0.1635, 0.0139, 0.5329], ["Nb", 0.1899, 0.1007, 0.6022], ["O", 0.5168, 0.6977, 0.4326], ["O", 0.4651, 0.273, 0.9498], ["O", 0.8578, 0.3253, 0.7109], ["O", 0.7975, 0.0633, 0.9511], ["O", 0.5244, 0.0689, 0.8374], ["O", 0.7151, 0.6932, 0.9139], ["O", 0.056, 0.7397, 0.9561], ["O", 0.0471, 0.052, 0.6259], ["Nb", 0.1781, 0.2892, 0.8606], ["O", 0.2775, 0.3298, 0.4391], ["O", 0.149, 0.4586, 0.6514], ["O", 0.8566, 0.1442, 0.6006], ["O", 0.5962, 0.1086, 0.4241], ["O", 0.054, 0.6886, 0.6667], ["O", 0.8693, 0.6516, 0.9681], ["O", 0.3821, 0.5275, 0.9164], ["Nb", 0.8884, 0.1064, 0.92], ["O", 0.6557, 0.2825, 0.9582], ["O", 0.9272, 0.8406, 0.4804], ["O", 0.9778, 0.8765, 0.742], ["O", 0.4574, 0.9033, 0.5611], ["O", 0.6756, 0.3569, 0.9028], ["O", 0.4874, 0.2241, 0.5437], ["O", 0.5708, 0.5427, 0.9206], ["Nb", 0.1111, 0.0165, 0.6685], ["O", 0.8379, 0.0322, 0.7314], ["O", 0.1894, 0.8685, 0.8744], ["Nb", 0.4293, 0.7965, 0.448], ["O", 0.2337, 0.6902, 0.8359], ["O", 0.9368, 0.5169, 0.6376], ["O", 0.4911, 0.169, 0.8871], ["O", 0.3974, 0.8731, 0.9847], ["O", 0.1251, 0.7298, 0.497], ["O", 0.123, 0.2795, 0.7015], ["O", 0.4694, 0.3739, 0.9], ["O", 0.8886, 0.1458, 0.8725], ["O", 0.2435, 0.6998, 0.963], ["O", 0.3179, 0.3154, 0.6665], ["Nb", 0.9302, 0.5763, 0.7415], ["O", 0.5848, 0.4414, 0.8482], ["O", 0.6879, 0.4041, 0.7823], ["O", 0.3742, 0.5489, 0.8552], ["O", 0.0923, 0.2694, 0.8944], ["O", 0.5271, 0.9374, 0.4473], ["Nb", 0.0355, 0.5423, 0.6632], ["Nb", 0.8321, 0.1953, 0.5575], ["Nb", 0.9399, 0.2978, 0.4545], ["Nb", 0.3454, 0.281, 0.5514], ["O", 0.5729, 0.6398, 0.8676], ["Nb", 0.0052, 0.4411, 0.8172], ["O", 0.0735, 0.0395, 0.7695], ["O", 0.9256, 0.7554, 0.9094], ["O", 0.1469, 0.7915, 0.783], ["O", 0.3354, 0.9776, 0.9374], ["Nb", 0.3295, 0.4198, 0.4686], ["O", 0.069, 0.2993, 0.965], ["O", 0.868, 0.8673, 0.4117], ["O", 0.6676, 0.1513, 0.9052], ["O", 0.0076, 0.123, 0.9415], ["O", 0.8342, 0.5966, 0.8779], ["O", 0.0751, 0.887, 0.6806], ["O", 0.5443, 0.9518, 0.9003], ["O", 0.6559, 0.1624, 0.485], ["O", 0.7234, 0.0171, 0.8546], ["Nb", 0.8034, 0.8738, 0.4579], ["O", 0.3157, 0.2398, 0.8595], ["Nb", 0.7363, 0.375, 0.7353], ["O", 0.1189, 0.3497, 0.8233], ["Nb", 0.3462, 0.6659, 0.934], ["Nb", 0.9292, 0.0133, 0.7639], ["O", 0.2225, 0.4245, 0.8731], ["O", 0.0714, 0.9106, 0.5263], ["O", 0.3559, 0.3489, 0.5068], ["O", 0.2024, 0.1236, 0.9707], ["O", 0.1775, 0.0705, 0.7073], ["Nb", 0.0537, 0.2478, 0.5349], ["O", 0.0134, 0.5591, 0.9251], ["O", 0.0276, 0.7972, 0.8299], ["O", 0.1187, 0.1363, 0.5012], ["Nb", 0.7149, 0.4316, 0.8247], ["Nb", 0.7714, 0.9239, 0.8215], ["O", 0.4281, 0.8301, 0.4937], ["Nb", 0.7711, 0.3527, 0.9407], ["O", 0.0217, 0.9862, 0.4428], ["O", 0.2311, 0.0334, 0.6415], ["O", 0.2041, 0.9777, 0.5757], ["Nb", 0.1901, 0.3203, 0.6602], ["O", 0.9527, 0.293, 0.5634], ["O", 0.9973, 0.3189, 0.4966], ["O", 0.6777, 0.9177, 0.7932], ["O", 0.7143, 0.5802, 0.8272], ["O", 0.1686, 0.6215, 0.4106], ["Nb", 0.6087, 0.6584, 0.9445], ["Nb", 0.228, 0.9705, 0.9065], ["O", 0.2105, 0.6278, 0.9026], ["O", 0.7223, 0.2796, 0.5389], ["Nb", 0.8509, 0.1937, 0.8318]]}, "structure_after_r2scan": {"lattice_angstrom": [[13.113, 0.0, 0.0], [0.0, 13.113, 0.0], [0.0, 0.0, 40.903]], "sites_fractional": [["In", 0.9527, 0.974, 0.393], ["In", 0.2385, 0.2399, 0.3968], ["In", 0.0246, 0.5252, 0.4035], ["In", 0.2312, 0.7633, 0.3984], ["In", 0.4816, 0.9873, 0.3985], ["In", 0.6958, 0.2079, 0.4073], ["In", 0.482, 0.5471, 0.4087], ["In", 0.7559, 0.7554, 0.3906], ["Sb", 0.1165, 0.3749, 0.3609], ["Sb", 0.378, 0.1285, 0.3595], ["Sb", 0.1145, 0.886, 0.3575], ["Sb", 0.3599, 0.6321, 0.359], ["Sb", 0.6128, 0.3854, 0.3716], ["Sb", 0.8512, 0.1326, 0.3619], ["Sb", 0.6144, 0.8739, 0.3574], ["Sb", 0.8807, 0.6149, 0.3602], ["In", 0.9932, 0.2463, 0.3215], ["In", 0.2516, 0.0036, 0.3199], ["In", 0.9984, 0.7479, 0.32], ["In", 0.2466, 0.4932, 0.3207], ["In", 0.5073, 0.2611, 0.3226], ["In", 0.7465, 0.9981, 0.3198], ["In", 0.4944, 0.7433, 0.3195], ["In", 0.7427, 0.4895, 0.3233], ["Sb", 0.125, 0.125, 0.2805], ["Sb", 0.375, 0.375, 0.2805], ["Sb", 0.125, 0.625, 0.2805], ["Sb", 0.375, 0.875, 0.2805], ["Sb", 0.625, 0.125, 0.2805], ["Sb", 0.875, 0.375, 0.2805], ["Sb", 0.625, 0.625, 0.2805], ["Sb", 0.875, 0.875, 0.2805], ["In", 0.0, 0.0, 0.2404], ["In", 0.25, 0.25, 0.2404], ["In", 0.0, 0.5, 0.2404], ["In", 0.25, 0.75, 0.2404], ["In", 0.5, 0.0, 0.2404], ["In", 0.75, 0.25, 0.2404], ["In", 0.5, 0.5, 0.2404], ["In", 0.75, 0.75, 0.2404], ["Sb", 0.125, 0.375, 0.2004], ["Sb", 0.375, 0.125, 0.2004], ["Sb", 0.125, 0.875, 0.2004], ["Sb", 0.375, 0.625, 0.2004], ["Sb", 0.625, 0.375, 0.2004], ["Sb", 0.875, 0.125, 0.2004], ["Sb", 0.625, 0.875, 0.2004], ["Sb", 0.875, 0.625, 0.2004], ["In", 0.0, 0.25, 0.1603], ["In", 0.25, 0.0, 0.1603], ["In", 0.0, 0.75, 0.1603], ["In", 0.25, 0.5, 0.1603], ["In", 0.5, 0.25, 0.1603], ["In", 0.75, 0.0, 0.1603], ["In", 0.5, 0.75, 0.1603], ["In", 0.75, 0.5, 0.1603], ["Sb", 0.125, 0.125, 0.1202], ["Sb", 0.375, 0.375, 0.1202], ["Sb", 0.125, 0.625, 0.1202], ["Sb", 0.375, 0.875, 0.1202], ["Sb", 0.625, 0.125, 0.1202], ["Sb", 0.875, 0.375, 0.1202], ["Sb", 0.625, 0.625, 0.1202], ["Sb", 0.875, 0.875, 0.1202], ["In", 0.0076, 0.9991, 0.0778], ["In", 0.2621, 0.2342, 0.0793], ["In", 0.0136, 0.4893, 0.0829], ["In", 0.2432, 0.7568, 0.0798], ["In", 0.5072, 0.9993, 0.0772], ["In", 0.7457, 0.2503, 0.0789], ["In", 0.5045, 0.4956, 0.0806], ["In", 0.7435, 0.7564, 0.0815], ["Sb", 0.1217, 0.3563, 0.0428], ["Sb", 0.3918, 0.126, 0.034], ["Sb", 0.1346, 0.881, 0.0343], ["Sb", 0.3659, 0.617, 0.0447], ["Sb", 0.639, 0.3918, 0.0385], ["Sb", 0.8734, 0.1238, 0.0381], ["Sb", 0.6343, 0.8705, 0.0347], ["Sb", 0.884, 0.6268, 0.0502], ["In", 0.9576, 0.2883, 0.0018], ["In", 0.2839, 0.9858, 0.9918], ["In", 0.9883, 0.7438, 0.0052], ["In", 0.2532, 0.4784, 0.0065], ["In", 0.5029, 0.2837, 0.9983], ["In", 0.7887, 0.9728, 0.9953], ["In", 0.4778, 0.748, 0.0051], ["In", 0.7851, 0.5253, 0.0009], ["O", 0.5689, 0.7922, 0.9531], ["Nb", 0.417, 0.9442, 0.5218], ["O", 0.0522, 0.6869, 0.7363], ["Nb", 0.7133, 0.6593, 0.862], ["O", 0.1882, 0.1764, 0.7635], ["O", 0.9553, 0.0966, 0.6784], ["O", 0.8117, 0.9585, 0.6351], ["Nb", 0.9888, 0.7534, 0.7023], ["O", 0.3916, 0.7626, 0.9129], ["O", 0.1613, 0.2939, 0.5404], ["Nb", 0.2181, 0.552, 0.8618], ["O", 0.6343, 0.3874, 0.7106], ["O", 0.3846, 0.3972, 0.9832], ["Nb", 0.5965, 0.0471, 0.8766], ["Nb", 0.1863, 0.071, 0.8], ["O", 0.0725, 0.1183, 0.5592], ["O", 0.9104, 0.9544, 0.9092], ["O", 0.3285, 0.0028, 0.8701], ["Nb", 0.5643, 0.2544, 0.9155], ["O", 0.889, 0.1419, 0.5236], ["O", 0.1063, 0.7889, 0.4385], ["O", 0.7392, 0.7879, 0.8429], ["O", 0.6837, 0.0957, 0.552], ["O", 0.3284, 0.1009, 0.8059], ["O", 0.1116, 0.9047, 0.9317], ["O", 0.9323, 0.2638, 0.8158], ["O", 0.2343, 0.4903, 0.9547], ["O", 0.4323, 0.4637, 0.4488], ["Nb", 0.4903, 0.5038, 0.876], ["O", 0.9181, 0.6585, 0.7804], ["O", 0.2286, 0.5261, 0.4757], ["O", 0.9882, 0.4681, 0.7771], ["Nb", 0.9992, 0.7756, 0.7801], ["O", 0.806, 0.4938, 0.7414], ["O", 0.1606, 0.9608, 0.4784], ["O", 0.3686, 0.8641, 0.4106], ["Nb", 0.8607, 0.0782, 0.6358], ["O", 0.8739, 0.678, 0.711], ["Nb", 0.8806, 0.6047, 0.9217], ["Nb", 0.0571, 0.8476, 0.4775], ["O", 0.7453, 0.0034, 0.4387], ["O", 0.1362, 0.1361, 0.8348], ["Nb", 0.9748, 0.8535, 0.9344], ["Nb", 0.3864, 0.107, 0.8485], ["O", 0.9534, 0.1546, 0.7427], ["O", 0.525, 0.0341, 0.5083], ["O", 0.8547, 0.2499, 0.9263], ["O", 0.7227, 0.2055, 0.7392], ["Nb", 0.8267, 0.1665, 0.7102], ["O", 0.4526, 0.639, 0.9635], ["O", 0.0778, 0.5219, 0.8415], ["O", 0.9449, 0.3991, 0.4246], ["O", 0.6888, 0.9137, 0.487], ["Nb", 0.1026, 0.0811, 0.4543], ["Nb", 0.6198, 0.0241, 0.4639], ["Nb", 0.1616, 0.8039, 0.8304], ["O", 0.0125, 0.1888, 0.4376], ["O", 0.2894, 0.0165, 0.522], ["O", 0.2016, 0.109, 0.4247], ["O", 0.7236, 0.7563, 0.4414], ["Nb", 0.1472, 0.639, 0.459], ["O", 0.7938, 0.252, 0.4452], ["O", 0.835, 0.3791, 0.9822], ["O", 0.3451, 0.3707, 0.5759], ["O", 0.7308, 0.2619, 0.837], ["O", 0.0917, 0.5667, 0.9951], ["O", 0.9081, 0.8716, 0.9759], ["O", 0.8578, 0.4319, 0.8351], ["Nb", 0.0951, 0.1579, 0.7307], ["Nb", 0.3579, 0.3819, 0.9375], ["O", 0.6556, 0.5977, 0.9805], ["Nb", 0.5956, 0.1705, 0.5277], ["O", 0.2056, 0.9351, 0.8127], ["Nb", 0.1218, 0.5985, 0.9536], ["O", 0.7711, 0.1439, 0.6693], ["O", 0.0002, 0.4956, 0.7099], ["O", 0.5339, 0.0083, 0.9623], ["O", 0.2951, 0.7178, 0.4482], ["O", 0.8887, 0.8829, 0.7939], ["O", 0.2686, 0.1642, 0.5805], ["O", 0.8412, 0.0609, 0.8008], ["O", 0.2557, 0.2897, 0.9308], ["Nb", 0.4774, 0.9055, 0.943], ["O", 0.1145, 0.2212, 0.624], ["O", 0.7992, 0.4793, 0.9253], ["O", 0.0263, 0.5765, 0.4538], ["O", 0.1729, 0.0862, 0.9035], ["Nb", 0.1365, 0.1949, 0.9406], ["Nb", 0.1433, 0.0111, 0.5302], ["Nb", 0.1618, 0.0936, 0.6], ["O", 0.504, 0.6887, 0.4341], ["O", 0.4562, 0.2592, 0.949], ["O", 0.8495, 0.3086, 0.7084], ["O", 0.7934, 0.0571, 0.9528], ["O", 0.5192, 0.0568, 0.8367], ["O", 0.7029, 0.6806, 0.9113], ["O", 0.0475, 0.729, 0.9582], ["O", 0.0083, 0.0402, 0.6223], ["Nb", 0.1726, 0.2748, 0.8609], ["O", 0.2589, 0.3293, 0.4383], ["O", 0.1373, 0.4447, 0.6516], ["O", 0.8246, 0.151, 0.5975], ["O", 0.5841, 0.1034, 0.422], ["O", 0.043, 0.6734, 0.6678], ["O", 0.8563, 0.6286, 0.9656], ["O", 0.3767, 0.5172, 0.9141], ["Nb", 0.8823, 0.0974, 0.9207], ["O", 0.6454, 0.2833, 0.9583], ["O", 0.9128, 0.8352, 0.4785], ["O", 0.9701, 0.8654, 0.7413], ["O", 0.4392, 0.9054, 0.5608], ["O", 0.6686, 0.3406, 0.9011], ["O", 0.4637, 0.2124, 0.5434], ["O", 0.564, 0.5295, 0.9192], ["Nb", 0.0663, 0.0061, 0.6647], ["O", 0.8276, 0.0197, 0.7305], ["O", 0.1841, 0.8581, 0.8727], ["Nb", 0.4186, 0.7904, 0.4482], ["O", 0.2232, 0.6756, 0.8348], ["O", 0.9218, 0.4968, 0.6421], ["O", 0.4884, 0.1596, 0.8852], ["O", 0.3942, 0.864, 0.9834], ["O", 0.1102, 0.7267, 0.4959], ["O", 0.1173, 0.2602, 0.6999], ["O", 0.4623, 0.3613, 0.8998], ["O", 0.8856, 0.1339, 0.8729], ["O", 0.2393, 0.6945, 0.9612], ["O", 0.299, 0.2853, 0.6565], ["Nb", 0.9242, 0.562, 0.7431], ["O", 0.5755, 0.4239, 0.847], ["O", 0.692, 0.3864, 0.7833], ["O", 0.3667, 0.5344, 0.8532], ["O", 0.0866, 0.2575, 0.8947], ["O", 0.5134, 0.9334, 0.447], ["Nb", 0.026, 0.5271, 0.665], ["Nb", 0.8092, 0.1993, 0.5538], ["Nb", 0.9252, 0.2935, 0.4516], ["Nb", 0.3241, 0.2728, 0.5501], ["O", 0.5653, 0.6226, 0.8655], ["Nb", 0.9938, 0.4249, 0.8197], ["O", 0.0612, 0.0291, 0.7728], ["O", 0.9204, 0.7472, 0.9105], ["O", 0.1388, 0.779, 0.782], ["O", 0.3304, 0.9628, 0.9361], ["Nb", 0.316, 0.4147, 0.4682], ["O", 0.0644, 0.2871, 0.965], ["O", 0.8581, 0.8628, 0.4104], ["O", 0.6595, 0.1366, 0.9068], ["O", 0.0032, 0.1118, 0.9412], ["O", 0.8369, 0.6042, 0.8746], ["O", 0.0255, 0.8766, 0.6755], ["O", 0.5409, 0.9387, 0.8985], ["O", 0.6378, 0.1583, 0.4829], ["O", 0.7192, 0.0126, 0.8527], ["Nb", 0.7897, 0.8692, 0.4559], ["O", 0.3103, 0.2268, 0.8598], ["Nb", 0.7321, 0.3571, 0.7356], ["O", 0.1085, 0.334, 0.8243], ["Nb", 0.3419, 0.6533, 0.9331], ["Nb", 0.9199, 0.0005, 0.7629], ["O", 0.2162, 0.4113, 0.8728], ["O", 0.0525, 0.9081, 0.5244], ["O", 0.3382, 0.3394, 0.5059], ["O", 0.2008, 0.1112, 0.9697], ["O", 0.1321, 0.0449, 0.7068], ["Nb", 0.033, 0.2444, 0.5324], ["O", 0.0128, 0.5502, 0.9245], ["O", 0.021, 0.7893, 0.829], ["O", 0.0988, 0.1323, 0.4994], ["Nb", 0.7083, 0.4129, 0.8264], ["Nb", 0.7613, 0.9148, 0.8195], ["O", 0.4148, 0.8262, 0.4938], ["Nb", 0.7657, 0.3465, 0.9391], ["O", 0.0077, 0.9815, 0.4417], ["O", 0.1912, 0.029, 0.6417], ["O", 0.1788, 0.9731, 0.5745], ["Nb", 0.1707, 0.3027, 0.6568], ["O", 0.9304, 0.2927, 0.5602], ["O", 0.9822, 0.3144, 0.4938], ["O", 0.6679, 0.9145, 0.7912], ["O", 0.7091, 0.5604, 0.8279], ["O", 0.1609, 0.6168, 0.4106], ["Nb", 0.6003, 0.6446, 0.9432], ["Nb", 0.2223, 0.9589, 0.9055], ["O", 0.2054, 0.6164, 0.9015], ["O", 0.6976, 0.277, 0.5352], ["Nb", 0.8422, 0.1759, 0.8322]]}, "definitions": "The barrier for holes is the channel's valence edge less the insulator's, and that for electrons is the insulator's conduction edge less the channel's. By our own rule, the glass's valence edge passes over one filled level for every 20 anions, which in oxides usually puts it 0.2 to 0.7 eV under the highest, and with nitrogen can put it further. Its conduction edge passes over up to as many empty levels that are spread over fewer than ten atoms.", "notes_on_the_results": {"caveats": ["The channel has next to no gap in this calculation, and any that the real one has would lower the barrier for electrons."]}, "run_times": ["r²SCAN and HSE06 on the channel's crystal in our DFT code (8 atoms): 59 s on 16 vCPUs (AMD EPYC).", "melt, quench and vibrations of the glass with PET-MAD, 6 runs (98 atoms): 1,696 to 1,790 s each on 4 vCPUs (Intel Xeon).", "r²SCAN relaxation of the glass in our DFT code, 6 runs (98 atoms): 217 to 749 s each on 16 vCPUs (AMD EPYC, Intel Xeon).", "levels of the glass in our DFT code, once with HSE06 and twice with dielectric-dependent PBE0, 6 runs (98 atoms): 242 to 459 s each on 16 vCPUs (AMD EPYC).", "melt and quench of the insulator on the channel with PET-MAD, 10 runs (275 atoms): 759 to 1,732 s each on 16 vCPUs (AMD EPYC, Intel Xeon).", "r²SCAN relaxation of the stack in our DFT code, 10 runs (275 atoms): 591 to 1,367 s each on 16 vCPUs (AMD EPYC, Intel Xeon)."]}